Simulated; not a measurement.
{"formula": "BaCu2SiS4", "space_group": "I222", "property": "lattice thermal conductivity", "of": {"temperature_K": 300}, "method": {"name": "harmonic phonons by finite displacements in r²SCAN", "program": "Our DFT code for the forces and phonopy 4.13 for the interpolation, with our own scripts for the force constants and sums", "known_error": "In our tests of r²SCAN, 11 of 136 crystals with a measured structure had an imaginary mode, and in 7 crystals whose lowest mode was at 20i to 73i cm⁻¹, VASP's lay within 9 cm⁻¹ of it."}, "notes": ["Wavevectors q are in the reciprocal axes of the conventional cell.", "The remaining notes are on the crystal's structure and ground state.", "r²SCAN puts Cu's and Ag's filled d levels too high, so such a compound's gap is typically 0.6 to 1.1 eV too narrow, and can close."], "caution": "Some of these results are doubtful; see the notes after them.", "structure": {"cell": {"a": 6.107, "b": 7.279, "c": 8.046}, "sites": [["Ba", "2a", 0, 0, 0], ["Cu", "4j", 0, 0.5, 0.1627], ["Si", "2c", 0, 0, 0.5], ["S", "8k", 0.2029, 0.1678, 0.6554]], "relaxed_in": "r²SCAN", "starting_structure": "a calculated one, made by putting other elements into a structure from the Materials Project or the Crystallography Open Database and relaxing it with the learned potential PET-OMat"}, "values": {"conductivity_W_per_m_K": null}, "ground_state": {"method": "r²SCAN", "program": "our DFT code", "energy_above_hull_meV_per_atom": 39, "magnetic_order": "none"}, "notes_on_the_results": {"notes": ["No conductivity was calculated, since the Boltzmann equation needs every phonon to be real.", "There are imaginary modes at 1 of the 5 wavevectors that were calculated. The lowest calculated mode is 32i cm⁻¹ at the zone-boundary point q = (0, 0, 1). It has 85% of its kinetic energy on Cu, and moves the atoms mostly along b. Cu moves furthest. So the crystal would distort at 0 K, unless zero-point motion prevents it. Heat can make such a structure stable, which harmonic phonons can't show."]}, "run_times": {"this_property": ["Our DFT code, r²SCAN single point, 15 runs (8 atoms, 192 k-points): 18 to 32 s each on 4 vCPUs (AMD EPYC), summing to 6.9 min.", "Our DFT code, r²SCAN single point, 43 runs (16 atoms, 96 k-points): 12 to 18 s each on 16 vCPUs (AMD EPYC), summing to 10 min.", "Our DFT code, r²SCAN DFPT permittivity and Born charges with their ground state (8 atoms, 5×5×5 k-mesh, further k-points of its own for the field's response): 20 s on 16 vCPUs (AMD EPYC).", "phonopy, phonon spectrum and thermal properties from given force constants (8 atoms): 3 s on 4 vCPUs (AMD EPYC).", "phonopy, phonon density of states from given force constants (8 atoms): 2 s on 4 vCPUs (AMD EPYC).", "Together these used 3.4 vCPU-hours."]}}